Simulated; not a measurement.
{"formula": "La2Br5Cl", "space_group": "Pm", "property": "Bader charges", "method": {"name": "r²SCAN+rVV10, with Bader's analysis of the density", "program": "our DFT code", "known_error": "In our tests on over 100 crystals, our DFT code's and VASP's mean charges of an element differed by 0.01 e in the median, and by about 0.3 e at most, in perchlorates, where our DFT code's match a calculation with all the electrons."}, "notes": ["A Bader charge is not an oxidation state: in a salt it's usually smaller, and in an alloy it also counts how the atoms share the space.", "Our own script averages the atoms' charges, and gives any maximum of the density on a bond between two like atoms of a non-metal or metalloid to those atoms.", "The remaining notes are on the crystal's structure and ground state.", "The gap of a halide in r²SCAN+rVV10 is typically 25 to 35% too narrow, by our tests."], "structure": {"cell": {"a": 7.79, "b": 4.481, "c": 7.859, "beta": 118.46}, "sites": [["La", "1a", 0, 0, 0], ["La", "1b", 0.3306, 0.5, 0.6677], ["Br", "1a", 0.044, 0, 0.428], ["Br", "1a", 0.3721, 0, 0.953], ["Br", "1a", 0.5893, 0, 0.63], ["Br", "1b", 0.2841, 0.5, 0.2523], ["Br", "1b", 0.7501, 0.5, 0.0384], ["Cl", "1b", 0.9864, 0.5, 0.7472]], "relaxed_in": "r²SCAN+rVV10", "starting_structure": "a calculated one from the Open Quantum Materials Database"}, "values": {"mean_charges_e": {"La": 2.04, "Br": -0.67, "Cl": -0.73}, "mean_basin_volumes_Å3": {"La": 20.5, "Br": 33.0, "Cl": 27.8}}, "ground_state": {"method": "r²SCAN+rVV10", "program": "our DFT code", "energy_above_hull_meV_per_atom": 4, "magnetic_order": "none"}, "notes_on_the_results": {"notes": ["The basins leave out 3% of the cell, where the density is under 0.001 electrons per bohr³."]}, "run_times": {"this_property": ["Our DFT code, r²SCAN+rVV10 single point with Bader charges (8 atoms, 150 k-points): 31 s on 4 vCPUs (Intel Xeon)."]}}